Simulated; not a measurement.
{"formula": "Y4Rh3Ga16", "space_group": "P4/mmm", "property": "electric field gradients and quadrupole couplings", "method": {"name": "r²SCAN", "program": "dft", "known_error": "In our tests on 74 crystals, 83 quadrupole couplings of various elements lay typically 10% from the measured ones, and within 25% four times in five, though small ones can be far off."}, "notes": ["The gradients are for atoms at rest. Vzz is the tensor's principal value of largest size. A coupling is the size of eQVzz/h, for the isotope's tabulated quadrupole moment Q (Stone, IAEA, INDC(NDS)-0833, 2021). A site's number counts its element's sites in the structure's order."], "caution": "Some of these results are doubtful; see the notes after them.", "values": {"sites": {"Y": {"Vzz_1e21_V_per_m2": 2.31, "asymmetry": 0.61}, "Rh1": {"Vzz_1e21_V_per_m2": -3.06, "asymmetry": 0.0}, "Rh2": {"Vzz_1e21_V_per_m2": 2.11, "asymmetry": 0.7}, "Ga1": {"Vzz_1e21_V_per_m2": -3.3, "asymmetry": 0.0, "Vzz_axis": "along c (towards a neighbouring Rh)", "isotope": "69Ga", "quadrupole_coupling_size_MHz": 13.6, "highest_NQR_line_MHz": 6.82}, "Ga2": {"Vzz_1e21_V_per_m2": 5.56, "asymmetry": 0.0, "Vzz_axis": "along c", "isotope": "69Ga", "quadrupole_coupling_size_MHz": 23.0, "highest_NQR_line_MHz": 11.5}, "Ga3": {"Vzz_1e21_V_per_m2": 3.97, "asymmetry": 0.15, "Vzz_axis": "along c", "isotope": "69Ga", "quadrupole_coupling_size_MHz": 16.4, "highest_NQR_line_MHz": 8.24}, "Ga4": {"Vzz_1e21_V_per_m2": 13.1, "asymmetry": 0.39, "Vzz_axis": "at 86° to its shortest bond (to Rh)", "isotope": "69Ga", "quadrupole_coupling_size_MHz": 54.0, "highest_NQR_line_MHz": 27.7}}}, "structure": {"cell": {"a": 6.089, "c": 11.126}, "sites": [["Y", "4i", 0, 0.5, 0.1934], ["Rh", "1a", 0, 0, 0], ["Rh", "2e", 0, 0.5, 0.5], ["Ga", "2g", 0, 0, 0.2244], ["Ga", "2h", 0.5, 0.5, 0.1945], ["Ga", "4j", 0.2879, 0.2879, 0], ["Ga", "8r", 0.2483, 0.2483, 0.3808]], "relaxed_in": "r²SCAN", "starting_structure": "a guess, made by putting other elements into another crystal's structure, and relaxing or resizing it with learned potentials"}, "ground_state": {"method": "r²SCAN", "program": "dft", "energy_above_hull_meV_per_atom": 0, "magnetic_order": "none"}, "notes_on_the_results": {"notes": ["By Löwdin's projections, Ga2's p orbital along the axis of Vzz holds 0.62 electrons, and the two across it 0.75 each on average; Ga3's p orbital along the axis of Vzz holds 0.69 electrons, and the two across it 0.74 each on average; Ga4's p orbital along the axis of Vzz holds 0.51 electrons, and the two across it 0.77 each on average. These counts move charge from anions to cations, so they compare only between sites with like neighbours, and to about 0.03 electron. In our tests such counts followed large changes of a gradient, but not always those of about 10%.", "At Y, Rh1 and Rh2, a coarser mesh of k-points may change the gradient by up to a quarter, or by 0.04 × 10²¹ V/m² where it is small."]}, "run_times": {"this_property": ["r²SCAN single point with electric field gradients, 2 runs (23 atoms): 22 s (216 k-points) and 32 s (486 k-points) on 16 vCPUs (Intel Xeon).", "r²SCAN single point (23 atoms, 216 k-points): 43 s on 16 vCPUs (Intel Xeon).", "Together these used 26 vCPU-minutes."]}}